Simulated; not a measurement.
{"formula": "K3PaGe2Se6", "space_group": "C2/m", "property": "spin–orbit splittings at the band edges", "method": {"name": "r²SCAN with spin–orbit coupling", "program": "dft", "known_error": "In our tests on 11 semiconductors with no atom heavier than tellurium, r²SCAN's split-off energies were typically 5% under the measured ones (in Carrier and Wei, arXiv:cond-mat/0403409), while its gaps are usually too narrow, and its spin splittings have had only one test against measurement (Sakano et al., arXiv:1205.3005)."}, "notes": ["The bands, and so the gap, were made self-consistent with spin–orbit coupling, with no atom moved.", "The crystal has an inversion, which with time reversal keeps every level twofold, so no band's spins are split.", "Coordinates of k are in the reciprocal axes of the conventional cell.", "The remaining notes are on the crystal's structure and ground state.", "Few compounds of Pa have been made, so a missing competing phase is likelier than usual.", "The gap in r²SCAN+rVV10 is typically 20 to 30% too narrow, by our tests.", "With spin–orbit coupling a gap in r²SCAN+rVV10 is usually too narrow, so it needn't be nearer the real one than the gap without."], "values": {"r²SCAN_gap_without_the_coupling_eV": 1.35, "r²SCAN_gap_with_the_coupling_eV": 1.17, "valence_top_at": "Γ", "conduction_bottom_at": "near k = (0.67, 0, −0.08)", "valence_spin_splitting_meV": 0, "valence_spin_splitting_coefficient_α_eV_Å": 0, "conduction_spin_splitting_meV": 0, "conduction_spin_splitting_coefficient_α_eV_Å": 0}, "structure": {"cell": {"a": 7.215, "b": 12.488, "c": 7.801, "beta": 107.88}, "sites": [["K", "2a", 0, 0, 0], ["K", "4g", 0, 0.3285, 0], ["Pa", "2d", 0, 0.5, 0.5], ["Ge", "4h", 0, 0.1657, 0.5], ["Se", "4i", 0.2412, 0, 0.7018], ["Se", "8j", 0.2298, 0.3369, 0.7003]], "relaxed_in": "r²SCAN+rVV10", "starting_structure": "a calculated one from the Alexandria database"}, "ground_state": {"method": "r²SCAN+rVV10", "program": "dft", "energy_above_hull_meV_per_atom": 31, "magnetic_order": "none"}, "notes_on_the_results": {"notes": ["Without the coupling, the conduction edge at the zone-boundary point k = (0, 1, 0.5) has three levels within 221 meV. With it, the second pair of levels there lies 294 meV higher than the first, and the third 400 meV higher. The closest fit to one threefold level has a split-off energy of 308 meV. That doesn't count as a value, since they may be unrelated f levels of Pa.", "Without the coupling, the valence edge isn't a threefold level that lies clear of the other bands, so it gets no split-off energy."]}, "run_times": {"this_property": ["r²SCAN single point, 2 runs (12 atoms): 5 s (30 k-points) and 12 s (5×5×5 k-mesh) on 4 vCPUs (AMD EPYC).", "r²SCAN single point with band energies, 2 runs (12 atoms, 30 k-points): 8 s (bands at 77 k-points) and 16 s (bands at 57 k-points) on 16 vCPUs.", "r²SCAN+SOC single point with band energies (12 atoms, 30 k-points, with a search for the band edges over many further k-points): 34 s on 16 vCPUs (Intel Xeon).", "Together these used 17 vCPU-minutes."]}}